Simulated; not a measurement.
{"formula": "Zr2TiGa2", "space_group": "P4/mbm", "property": "orbital make-up of the electronic states", "method": {"name": "r²SCAN, with Löwdin's projections of the states", "program": "our DFT code", "known_error": "In our tests on 61 crystals, our DFT code and VASP agreed within 0.05 eV on a centre and 1 point on a share nine times in ten, but another choice of orbitals often changes a share by 10 to 60% of itself, and typically moves a centre by 0.1 eV, or by 0.3 for an early metal's d and 0.7 for a metal's p."}, "notes": ["Our DFT code projects the states on free atoms' orbitals, made orthogonal by Löwdin's method, and our own script averages over energy, so counts and shares are approximate.", "A shell's centre is the mean energy of the middle 80% of its filled states, over all its element's atoms, and its marks are the means around their 10% and 90% points. Its count includes its share of the bonds, so a formally empty shell has one too.", "Energies are from the Fermi level, and states are counted down to −17 eV. A shell may have gaps between its marks, so its centre is a mean and needn't be a level. Weight in a distant band can pull a mark far out, and the centre too.", "Densities of states are of both spins, and are converged to about 5%, except beside narrow peaks and in dips. Those at the Fermi level are averaged over about 0.1 eV, so beside a steep edge they take in its tail.", "The rest of the states lies in shells that aren't named, such as most elements' outer s, or in no orbital, as between the atoms. Most metals' empty p shells aren't projected on, so their neighbours' counts and shares take in part of that weight.", "The remaining notes are on the crystal's structure and ground state.", "r²SCAN can give a metal moments that are too large, or that the real one lacks, and can choose the wrong order."], "structure": {"cell": {"a": 7.088, "c": 3.784}, "sites": [["Zr", "4g", 0.1769, 0.6769, 0], ["Ti", "2b", 0, 0, 0.5], ["Ga", "4h", 0.3755, 0.8755, 0.5]], "relaxed_in": "r²SCAN", "starting_structure": "a calculated one from the Alexandria database"}, "values": {"filled_shells": {"Zr 4d": {"electrons_per_atom": 3.1, "centre_eV": -1.45, "lower_mark_eV": -4.9, "upper_mark_eV": -0.3}, "Ti 3d": {"electrons_per_atom": 2.7, "centre_eV": -0.86, "lower_mark_eV": -2.8, "upper_mark_eV": -0.2}, "Ga 4s": {"electrons_per_atom": 1.1, "centre_eV": -6.52, "lower_mark_eV": -8.3, "upper_mark_eV": -3.7}, "Ga 4p": {"electrons_per_atom": 2.5, "centre_eV": -2.08, "lower_mark_eV": -5.3, "upper_mark_eV": -0.7}}, "states_at_the_fermi_level_per_eV_per_atom": 0.65, "mean_states_per_eV_per_atom_in_ranges_from_the_fermi_level": {"−1.5 to 0 eV": 1.16, "−0.3 to 0 eV": 0.91, "0 to 0.3 eV": 0.43, "0 to 1.5 eV": 0.52}, "shares_at_the_fermi_level_percent": {"Zr 4d": 49, "Ti 3d": 32, "Ga 4p": 12, "the rest": 7}, "states_at_the_fermi_level_per_eV_per_atom_of_its_element": {"Zr 4d": 0.79, "Ti 3d": 1.02, "Ga 4s": 0.004, "Ga 4p": 0.19}}, "ground_state": {"method": "r²SCAN", "program": "our DFT code", "energy_above_hull_meV_per_atom": 4, "magnetic_order": "antiferromagnetic"}, "notes_on_the_results": {"notes": ["Within 1.5 eV of the Fermi level the density of states, per eV and atom and averaged over about 0.1 eV, is highest (1.54) at −0.75 eV. It stays above half of that from −1.53 to −0.08 eV, which reaches beyond those 1.5 eV. Within 1.5 eV of the Fermi level it is lowest (0.29) at +0.30 eV."]}, "run_times": {"this_property": ["Our DFT code, r²SCAN single point with density of states (20 atoms, 5×5×5 k-mesh, 900-point k-mesh for the density of states, spin-polarised): 65 s on 16 vCPUs (AMD EPYC)."]}}